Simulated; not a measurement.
{"formula": "Sr3Ti2O7", "space_group": "I4/mmm", "property": "point defect", "of": {"defect": "Sr vacancy", "site": ["Sr", "4e", 0, 0, 0.1843]}, "method": {"name": "HSE06 supercell at one k-point, with the atoms relaxed from where r²SCAN left them after a search in PBEsol, and corrected for its size, with r²SCAN's changes of energy in a larger supercell of 240 atoms", "program": "VASP 6.6.1, with our DFT code for the band gap and the permittivities, and pydefect 0.10.1 for the correction", "known_error": "This sort of defect wasn't checked systematically, but donors' levels deeper than 0.1 eV were 0.3 eV from measured ones on average, and anion vacancies' 0.5 eV; it binds localised holes less deeply than our study in r²SCAN, by up to 2 eV in the widest gaps; those tests had no larger supercell and no relaxation in the hybrid."}, "notes": ["At a charge of 0 or above, the vacancy's holes can bond the anions around it in many ways. So further starting structures brought those anions together, or moved one towards the empty site. The most promising new structures, if any, were also relaxed in r²SCAN, and count where it finds them clearly lower. A still lower one isn't ruled out.", "Only the nearest neighbours are listed, so longer bonds may be left out. An element's sites are numbered in the order in which the structure lists them.", "In such a compound of Ti, HSE06's gap may be too wide as well as too narrow, and the levels' depths err with it.", "The remaining notes are on the crystal's structure and ground state.", "The gap in r²SCAN is typically 20 to 30% too narrow, by our tests."], "structure": {"cell": {"a": 3.902, "c": 20.343}, "sites": [["Sr", "2a", 0, 0, 0], ["Sr", "4e", 0, 0, 0.1843], ["Ti", "4e", 0, 0, 0.4024], ["O", "2b", 0, 0, 0.5], ["O", "4e", 0, 0, 0.3064], ["O", "8g", 0, 0.5, 0.0961]], "relaxed_in": "r²SCAN", "starting_structure": "a measured one from the Crystallography Open Database"}, "values": {"host_band_gap_eV": 3.46, "stable_charges": null, "transition_levels": [{"charges": "+3/-2", "above_valence_band_eV": null, "below_conduction_band_eV": null}]}, "ground_state": {"method": "r²SCAN", "program": "our DFT code", "energy_above_hull_meV_per_atom": 0, "magnetic_order": "none"}, "notes_on_the_results": {"notes": ["Charges from +4 to −2 were calculated, in a supercell of 108 atoms whose images lie 11.7 Å apart. There, at one mean-value k-point, away from Γ, VASP relaxed 67 defect structures with PBEsol, and then, with r²SCAN, the best at each charge that the defect held. A relaxation stops, often at its first step in the second functional, once it is predicted to gain under 4 meV more in the first or 8 meV in the second, and that gain is counted. One that runs out of steps may have up to 50 meV left. The size correction (after Kumagai and Oba) uses a static permittivity of 28 to 183 by axis. Each of two sites of Sr had its own search through the charges. The numbers here are for the site Sr2, on which the defect costs least in r²SCAN, to within 0.1 eV, in mid-gap.", "VASP then relaxed the perfect cell and seven of the defect's structures in HSE06, on the same lattice. The perfect cell's atoms moved by up to 0.01 Å, which gained 0.03 eV, and the defect's structures were given the same moves beforehand. The valence-band top is the perfect cell's highest level, moved by r²SCAN's step from its k-point to the true top. The gap of 3.46 eV is HSE06's by our DFT code on r²SCAN's structure, plus the 0.02 eV by which relaxing widened it at the cell's k-point.", "The study in r²SCAN has these doubts. The closed shell at a charge of +2 came out unstable beside a stable open one, from whose structure it wasn't started. So a lower form or spin of it may have been missed, and its energy and levels aren't settled. A hole traps itself beside it by 0.60 eV, and in the perfect crystal by 0.46 eV, so the defect hardly binds it, and the energy and levels at a charge of −1 aren't counted. A charge of +1 may be stable too, since there is only a bound on its energy. The hybrid started only from its structures, so a level beside a charge of +2 and −1 isn't settled here either.", "With r²SCAN, VASP also relaxed the states that are stable or nearly so in a larger supercell, of 240 atoms whose images lie 15.3 Å apart, and corrected them likewise. That changed their energies by −0.08 eV at +3, −0.09 eV at +2, −0.03 eV at 0, −0.02 eV at −1 and −0.01 eV at −2. HSE06 wasn't run in that cell, and its energies at those charges are given the same changes.", "As the Fermi level rises through the gap, the defect's charge seems to go from +3 to −2. (+3/−2) isn't settled, and came out 0.65 eV above the valence-band top and 2.80 eV below the conduction-band bottom. It takes more than one electron at once (negative U), and there the charge +2 lies 0.15 eV higher, +1 lies 0.20 eV higher, 0 lies 0.19 eV higher and −1 lies 0.11 eV higher.", "Counting from the valence-band top, the study from r²SCAN's energies, in HSE06's gap of 3.44 eV on r²SCAN's structure, has (+3/−1) unsettled at 0.52 eV; (−1/−2) at 0.61 eV. That study's energy at a charge of −1 isn't plain r²SCAN's, whose self-interaction tends to spread a carrier. The trapped hole's energy is taken from its orbital, as calculated in the same structure without that carrier. Not all of that study's levels are settled.", "At a charge of −2, its 9 nearest O (at first 2.50 to 2.77 Å away) move about 0.1 Å outwards. At a charge of +3, with one unpaired electron and 95% of the atoms' spin on two O, one O atom nearby moves 2.4 Å, and then has 1 O at 1.32 Å, while one other O atom moves 1.3 Å towards the site, and 4 atoms have between them formed 2 O–O bonds of 1.32 to 1.45 Å.", "At a charge of +2 it can rearrange, but the best such structure that was found misses being stable by 0.15 eV where it comes nearest: one O atom nearby moves 1.8 Å towards the site, and then has 2 O at 1.44 Å.", "At a charge of +4 the run of a structure that isn't among the stable ones in r²SCAN didn't finish soundly, and is left out.", "The defect's own relaxation in HSE06 gained 0.09 eV at +3, 0.11 eV at +2, 0.40 eV at +1, 0.04 eV at 0, 0.04 eV at −1 and 0.02 eV at −2. With self-interaction taken out, the study in r²SCAN traps a hole 0.61 eV from the valence-band top, at a charge of −1. Methods can differ by half an eV or more on such a carrier, even on one structure.", "The following capture's numbers are only for information, and aren't settled, since one of its two states isn't counted as stable. At a charge of +3 the defect can capture an electron from the conduction-band bottom, which frees 2.65 eV. The atoms then rearrange, by 17.3 amu^½ Å in mass-weighted distance, and give 2.45 eV to phonons, so the emission peaks at 0.20 eV. Of that relaxation, 0.21 eV is the correction for the cell's size, mostly for the ions' polarisation beyond it. The motion and its forces are only those within the cell. An atom moves by 1.5 Å or more, so that distance is too long if a like site lies nearer. By the forces that set off that motion, the phonons' mean energy is 68 meV, and so the Huang–Rhys factor is 36. That makes the band 0.96 eV wide at half its height in the cold, and 1.03 eV at 300 K. The two states' parabolas cross 0.00 eV up, which is the classical barrier to capture without light. Any error in HSE06's gap passes into these energies. This capture is at the level (+3/+2), 0.81 eV above the valence-band top and 2.65 eV below the conduction-band bottom. That isn't among the levels above, since the state at a charge of +2 misses being stable by 0.15 eV where it comes nearest. In that state, one O atom nearby moves 1.8 Å towards the site, and then has 2 O at 1.44 Å.", "The levels on the other site are only for information, and are from r²SCAN's energies in the first supercell, counted from HSE06's valence-band top. On Sr1 it costs 0.82 eV more in mid-gap, and has (+2/−2) unsettled at 0.57 eV. So a lower state on another site may have been missed."]}, "run_times": {"this_property": ["Our DFT code, r²SCAN single point (12 atoms, 64 k-points): 7 s on 4 vCPUs (AMD EPYC).", "Our DFT code, HSE06 single point with band energies (12 atoms, 64 k-points, bands at 4 k-points): 12 min on 16 vCPUs (AMD EPYC).", "Our DFT code, r²SCAN single point with band energies (12 atoms, 144 k-points, bands at 4 k-points): 9 s on 4 vCPUs (AMD EPYC).", "Our DFT code, r²SCAN DFPT Γ-point phonons, permittivity and Born charges with their ground state (12 atoms, 100 k-points, further k-points of its own for the field's response): 16 s on 16 vCPUs (AMD EPYC).", "pydefect, finite-size charge corrections, 89 runs: 2 to 17 s each on 4 vCPUs, summing to 6.1 min.", "Its runs, timed or not, include those on the perfect crystal, and the semilocal search for the defect's structures."]}}